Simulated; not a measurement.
{"formula": "Ba4Cu3Ag", "space_group": "Pmm2", "property": "Bader charges", "method": {"name": "r²SCAN, with Bader's analysis of the density", "program": "our DFT code", "known_error": "In our tests on over 100 crystals, our DFT code's and VASP's mean charges of an element differed by 0.01 e in the median, and by about 0.3 e at most, in perchlorates, where our DFT code's match a calculation with all the electrons."}, "notes": ["A Bader charge is not an oxidation state: in a salt it's usually smaller, and in an alloy it also counts how the atoms share the space.", "Our own script averages the atoms' charges, and gives any maximum of the density on a bond between two like atoms of a non-metal or metalloid to those atoms.", "Electrons between the atoms, as in an electride, count as an atom's unless the density has a maximum there."], "values": {"mean_charges_e": {"Ba": 1.01, "Cu": -0.98, "Ag": -1.12}, "mean_basin_volumes_Å3": {"Ba": 36.2, "Cu": 32.0, "Ag": 36.8}}, "structure": {"cell": {"a": 4.574, "b": 4.542, "c": 13.356}, "sites": [["Ba", "1a", 0, 0, 0], ["Ba", "1b", 0, 0.5, 0.4971], ["Ba", "1c", 0.5, 0, 0.728], ["Ba", "1d", 0.5, 0.5, 0.2351], ["Cu", "1a", 0, 0, 0.3265], ["Cu", "1b", 0, 0.5, 0.8118], ["Cu", "1c", 0.5, 0, 0.4063], ["Ag", "1d", 0.5, 0.5, 0.9171]], "relaxed_in": "r²SCAN", "starting_structure": "a calculated one from the Alexandria database"}, "ground_state": {"method": "r²SCAN", "program": "our DFT code", "energy_above_hull_meV_per_atom": 56, "magnetic_order": "none"}, "run_times": {"this_property": ["Our DFT code, r²SCAN single point with Bader charges (8 atoms, 324 k-points): 66 s on 4 vCPUs (AMD EPYC)."]}}